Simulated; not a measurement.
{"formula": "SbO2F", "space_group": "Cc", "property": "point defect", "of": {"defect": "V on Sb's site"}, "method": {"name": "DD-RSH-CAM supercell at one k-point, with the atoms held where r²SCAN left them after a search in PBEsol, and corrected for its size", "program": "VASP 6.6.1, with our DFT code for the band gap and the permittivities, and pydefect 0.10.1 for the correction", "known_error": "Only four levels of V to Ni in semiconductors were checked, which were 0.5 eV from measured ones on average and up to 1.2."}, "notes": ["Charges from +2 to −2 were calculated, in a supercell of 64 atoms whose images lie 10.1 Å apart. There, at one mean-value k-point, away from Γ, VASP relaxed 22 defect structures with PBEsol, and then, with r²SCAN, the best at each charge that the defect held. A relaxation stops, often at its first step in the second functional, once it is predicted to gain under 4 meV more in the first or 8 meV in the second, and that gain is counted. One that runs out of steps may have up to 50 meV left. The size correction (after Kumagai and Oba) uses a static permittivity of 8.8 to 14.1 by axis.", "Where V has a partly filled d or f shell, its levels are less sure, since its structures and spins come from semilocal functionals, and a hybrid too can misplace such a shell.", "An electron that might trap itself beside it wasn't sought. Only the nearest neighbours are listed, so longer bonds may be left out.", "In our tests on nine oxides of Zn, Cd or main-group metals, DD-RSH-CAM's gap was always wider than the measured one, by 0.7 eV on average. So this gap may be too wide, and levels may lie nearer one edge or both than is given.", "The remaining notes are on the crystal's structure and ground state.", "The gap in r²SCAN is typically 20 to 30% too narrow, by our tests."], "caution": "Some of these results are doubtful; see the notes after them.", "structure": {"cell": {"a": 8.618, "b": 5.17, "c": 5.468, "beta": 124.58}, "sites": [["Sb", "4a", 0, 0.2185, 0], ["O", "4a", 0.0665, 0.0781, 0.7489], ["O", "4a", 0.2403, 0.3804, 0.2622], ["F", "4a", 0.4315, 0.0559, 0.7495]], "relaxed_in": "r²SCAN", "starting_structure": "a calculated one from the Materials Project"}, "values": {"host_band_gap_eV": 4.94, "stable_charges": null, "transition_levels": [{"charges": "+1/0", "above_valence_band_eV": null, "below_conduction_band_eV": null}]}, "ground_state": {"method": "r²SCAN", "program": "our DFT code", "energy_above_hull_meV_per_atom": 24, "magnetic_order": "none"}, "notes_on_the_results": {"notes": ["VASP then ran DD-RSH-CAM on two of the defect's structures and on the perfect cell, with the atoms held. Those are the states that were stable in r²SCAN or might become so, with any other spin that lay lowest in PBEsol but that neither of the two could hold, and the hybrid hasn't tested any other charge. The valence-band top is the perfect cell's highest level, moved by r²SCAN's step from its k-point to the true top, and the gap of 4.9 eV is DD-RSH-CAM's by our DFT code. These values leave out spin–orbit coupling, which hardly changes the ground state's gap. DD-RSH-CAM's share of exact exchange falls from 100% at short range to 28% at long range, which is the inverse of the crystal's electronic permittivity, and is half way between at 0.3 Å.", "The study in r²SCAN has these doubts. A hole traps itself beside it by 0.95 eV, and in the perfect crystal by 0.87 eV, so the defect hardly binds it, and the energy and levels at a charge of +1 aren't counted. The hybrid ran only on its structures, so a level beside a charge of +1 isn't settled here either.", "As the Fermi level rises through the gap, the defect's charge seems to go from +1 to 0. (+1/0) isn't settled, and came out 2.03 eV above the valence-band top and 2.91 eV below the conduction-band bottom. No negative state was found to be stable in the gap.", "Counting from the valence-band top, the study from r²SCAN's energies, in HSE06's gap of 3.2 eV, has (+1/0) at 0.95 eV. That puts (+1/0) 2.29 eV below HSE06's conduction-band bottom. That study's energy at a charge of +1 isn't plain r²SCAN's, whose self-interaction tends to spread a carrier. The trapped hole's energy is taken from its orbital, as calculated in the same structure without that carrier. Not all of that study's levels are settled.", "At a charge of 0, it has 4 O at 1.71 to 1.81 Å and 2 F at 2.26 to 2.29 Å, where Sb had 4 O at 1.91 Å and 2 F at 2.09 to 2.12 Å. At a charge of +1, with one unpaired electron and 87% of the atoms' spin on one O, it has 4 O at 1.71 to 1.81 Å and 1 F at 2.27 Å, where Sb had 4 O at 1.91 Å and 2 F at 2.09 to 2.12 Å (of which 1 F is now 2.36 Å away).", "At a charge of +1, DD-RSH-CAM leaves a force of 1.7 eV/Å, net of any in the perfect cell, on an atom, so that state might gain up to some tenths of an eV by relaxing. With self-interaction taken out, the study in r²SCAN traps a hole 0.95 eV from the valence-band top, at a charge of +1. Methods can differ by half an eV or more on such a carrier, even on one structure.", "The remaining notes are on the crystal's structure and ground state.", "The crystal lies 24 meV per atom above another structure of this formula, one from our own calculations in space group P2_1/c, whose strongest bonds, judged by their lengths, form layers."]}, "run_times": {"this_property": ["Our DFT code, r²SCAN DFPT permittivity and Born charges with their ground state (8 atoms, 144 k-points, further k-points of its own for the field's response): 45 s on 4 vCPUs (Intel Xeon 6975P-C).", "Our DFT code, RPA@r²SCAN dielectric matrix at one q-point with its ground state (8 atoms, 4 k-points, 900 empty bands, 150 eV screening cutoff): 20 s on 16 vCPUs (Intel Xeon).", "Our DFT code, DD-RSH-CAM single point (8 atoms, 100 k-points): 28 s on 16 vCPUs (Intel Xeon).", "Our DFT code, DD-RSH-CAM's screened stand-in single point with band energies (8 atoms, 100 k-points, bands at 2 k-points): 61 s on 16 vCPUs (Intel Xeon).", "Our DFT code, r²SCAN single point (8 atoms, 100 k-points): 8 s on 4 vCPUs (Intel Xeon 6975P-C).", "Our DFT code, HSE06 single point with band energies (8 atoms, 100 k-points, bands at 2 k-points): 24 s on 16 vCPUs (Intel Xeon).", "Our DFT code, r²SCAN single point with band energies (8 atoms, 196 k-points, bands at 4 k-points): 11 s on 4 vCPUs (Intel Xeon).", "Our DFT code, r²SCAN DFPT Γ-point phonons, permittivity and Born charges with their ground state (8 atoms, 144 k-points, further k-points of its own for the field's response): 36 s on 16 vCPUs (Intel Xeon).", "pydefect, finite-size charge corrections, 27 runs: 1 to 4 s each on 4 vCPUs, summing to 76 s.", "Its runs, timed or not, include those on the perfect crystal, and the semilocal search for the defect's structures."]}}